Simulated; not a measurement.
{"formula": "AgCu2F4", "space_group": "C2/c", "property": "relaxed structure and formation energy", "method": {"name": "r²SCAN+U (U = 3 eV on Cu)", "program": "dft", "known_error": "On oxides, oxysalts and halides of mono- and divalent Cu in our tests, each left out of the fit of its elements' energies, it missed measured formation enthalpies by 0.02 eV per atom on average. Its competing phases and elements may have used any of our builds. Put on one zero, their energies agreed within 0.13 meV per atom in nine of ten, but about one magnetic run in fifty ended in another state."}, "notes": ["A learned potential took the relaxation's first steps, and DFT finished it. No distortion of lower symmetry was looked for, except any that an order of spins or orbitals brings, so the crystal may be unstable against one.", "The hull is built from a list of measured and predicted phases of these elements, in the same method. Most of those were relaxed by a learned potential and then loosely by DFT, which in a few left the potential's cell as it was.", "The energies of the metals with a U, and of O₂, F₂ and Cl₂, each have a shift that is fitted to measured formation enthalpies.", "A label such as Cu1 counts that element's sites, in the structure's order.", "The formation energy is relative to fcc Ag, Cu's fitted energy and F₂'s fitted energy.", "Our list of phases has no other structure of this formula, so none was compared.", "Its gap is called direct or indirect in the zone of the magnetic cell, which is twice as large as the crystal's primitive cell and folds its bands.", "In our tests on five chlorides and bromides, the gap in r²SCAN with a U was up to 1.5 eV too narrow. We have tested no fluoride, whose gap may be several eV too narrow.", "r²SCAN+U can choose the wrong magnetic order, or give one to a crystal that really has none.", "Where Cu is beyond divalent, the gap and the moments can be false: r²SCAN with a U gave both to LaCuO₃, whose films are paramagnetic metals (Wang et al., arXiv:2504.07369, 2025).", "With a U, an order of the d orbitals can distort a crystal far more than it really does."], "caution": "Some of these results are doubtful; see the notes after them.", "structure": {"cell": {"a": 7.606, "b": 10.49, "c": 5.205, "beta": 123.22}, "sites": [["Ag", "4e", 0, 0.3864, 0.25], ["Cu", "4a", 0, 0, 0], ["Cu", "4c", 0.25, 0.25, 0], ["F", "8f", 0.1001, 0.2001, 0.5834], ["F", "8f", 0.2182, 0.4242, 0.8651]], "relaxed_in": "r²SCAN+U (U = 3 eV on Cu)", "before_relaxation": {"source": "a calculated one from the Alexandria database", "space_group": "I4_1/a", "origin_choice": 2, "cell": {"a": 6.015, "c": 10.467}, "sites": [["Ag", "4a", 0, 0.25, 0.125], ["Cu", "8d", 0, 0, 0.5], ["F", "16f", 0.1335, 0.0295, 0.3252]]}}, "values": {"formation_energy_eV_per_atom": -1.47, "energy_above_hull_meV_per_atom": 140, "band_gap_eV": 0.59, "gap_is_direct": false, "least_direct_gap_eV": 0.61, "density_g_per_cm3": 5.95, "volume_Å3_per_atom": 12.41, "magnetic_order": "antiferromagnetic", "kind_of_order_is_decided_in_this_method": false, "net_moment_μB_per_formula_unit": 0.0, "dimensions_of_bonding": 3, "is_polar": false, "nearest_neighbours_Å": {"Cu–F": 1.89, "Ag–F": 2.44}, "neighbours": {"Ag": "8 F (4 at 2.44, 2 at 2.71 and 2 at 2.82 Å) [2 more F at 3.25 Å]", "Cu1": "4 F (2 at 2.02 and 2 at 2.19 Å) and 2 Cu at 2.60 Å [CuF₄ square, angles 83 to 97°]", "Cu2": "6 F (2 at 1.89, 2 at 1.92 and 2 at 2.51 Å)", "F1": "3 Cu (1 at 1.89, 1 at 2.19 and 1 at 2.51 Å) and 2 Ag at 2.44 and 2.82 Å", "F2": "2 Cu at 1.92 and 2.02 Å (110° apart) and 2 Ag at 2.44 and 2.71 Å"}, "shortest_distances_of_other_pairs_Å": {"Ag–Cu": 3.17, "Ag–Ag": 3.53}, "lowest_mixture_of_other_formulas": [{"formula": "CuF2", "space_group": "P2_1/c", "share_of_atoms": 0.857, "formation_energy_eV_per_atom": -1.878, "structure_is_from": "the Materials Project"}, {"formula": "Ag", "share_of_atoms": 0.143}], "energy_above_that_mixture_meV_per_atom": 140}, "notes_on_the_results": {"notes": ["The crystal's relaxation began in space group I4_1/a with 14 atoms in the primitive cell, and didn't keep that symmetry.", "Through its 8 F, Ag shares edges with 4 Ag and 6 Cu, and corners with 8 Cu. Through its 4 F, Cu1 shares edges with 2 Ag and 2 Cu, and corners with 4 Ag and 2 Cu (Cu–F–Cu 115°). Through its 6 F, Cu2 shares edges with 4 Ag and 4 Cu, and corners with 4 Ag and 2 Cu (Cu–F–Cu 115°).", "The magnetic order is undecided, since a start with parallel spins from this structure ends lower.", "Against the structure on which the magnetic orders were first compared, the lowest one's relaxation strains the crystal by up to 15.6% and shifts atoms by up to 0.25 Å.", "Relaxed from the crystal's structure, a start with parallel spins ends as low or lower, so the magnetic order is in doubt.", "Occupations of the d shells' natural orbitals, out of 1 for each spin, with U = 3 eV on Cu: Cu2, majority 1.00 × 3, 0.99, 0.98 and minority 1.00 × 3, 0.98, 0.27; Cu1, 1.00 × 3, 0.99, 0.95 in both spins.", "The electrons with a U may settle in several states, and this is the lowest that a search found in this cell. The orbitals with a U have less symmetry than the starting structure, and the atoms were free to follow."]}, "run_times": {"relaxation_and_ground_state": ["The learned potential PET-MAD, first guess at the structure, which DFT may not use (14 atoms): 12 s on 4 vCPUs (Intel Xeon).", "r²SCAN+U single point, 11 runs: from 9 s (14 atoms, 144 k-points, light settings) to 35 s (28 atoms, 18 k-points, spin-polarised, light settings) on 4 vCPUs (AMD EPYC), summing to 4.0 min.", "r²SCAN+U single point, 26 runs (spin-polarised): from 7 s (14 atoms, 6×6×6 k-mesh, light settings) to 2.2 min (28 atoms, 288 k-points) on 16 vCPUs (AMD EPYC), summing to 14 min.", "r²SCAN+U search for the lowest filling of the orbitals, 4 runs (spin-polarised, light settings): from 30 s to 5.0 min (both of those: 28 atoms, 8 k-points) on 4 vCPUs (AMD EPYC), summing to 8.9 min.", "r²SCAN+U relaxation, 9 runs (spin-polarised): from 21 s (14 atoms, 576 k-points, 2 steps) to 4.8 min (28 atoms, 128 k-points, 21 steps) on 16 vCPUs (AMD EPYC), summing to 12 min.", "r²SCAN+U single point with band energies, 2 runs (28 atoms, 288 k-points, spin-polarised): 2.5 min (bands at 10 k-points) and 2.8 min (bands at 118 k-points) on 16 vCPUs (AMD EPYC).", "Together these used 9.1 vCPU-hours."]}}